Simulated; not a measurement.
{"formula": "Na2Ti2Sb2O", "space_group": "I4/mmm", "property": "relaxed structure and ground state", "method": {"name": "revPBE+D3", "program": "dft", "in_general": "The crystal is relaxed with density functional theory in a plane-wave PAW code, using revPBE+D3, with spin. That is revPBE, a GGA functional, with the D3(BJ) correction for dispersion forces. DFT starts from a learned potential's guess (PET-MAD or PET-OMat) where that lies near the starting structure, and from the starting structure too where the guess goes far. A few collinear magnetic orders are tried wherever a moment survives, and the relaxation keeps the starting symmetry unless such an order lowers it. All this is at 0 K, for perfectly ordered crystals, without zero-point energy, spin–orbit coupling or a Hubbard U.", "caveats": ["The ground state's runs didn't search the filling of the open d or f shell, so a state of lower energy, perhaps with a gap, may have been missed."]}, "structure": {"cell": {"a": 4.097, "c": 16.016}, "sites": [["Na", "4e", 0, 0, 0.1822], ["Ti", "4c", 0, 0.5, 0], ["Sb", "4e", 0, 0, 0.3748], ["O", "2a", 0, 0, 0]], "relaxed_in": "revPBE+D3", "starting_structure": "a measured one from the Crystallography Open Database", "before_relaxation": {"space_group": "I4/mmm", "cell": {"a": 4.153, "c": 16.56}, "sites": [["Na", "4e", 0, 0, 0.1812], ["Ti", "4c", 0, 0.5, 0], ["Sb", "4e", 0, 0, 0.3785], ["O", "2a", 0, 0, 0]]}}, "values": {"volume_Å3_per_atom": 19.2, "density_g_per_cm3": 4.96, "formation_energy_eV_per_atom": -1.086, "band_gap_eV": 0.0, "magnetic_order": "antiferromagnetic", "net_spin_moment_μB_per_formula_unit": 0.0, "largest_atomic_spin_moment_μB": 0.28}, "measured": ["Measured at an unlisted temperature: a = 4.153 Å and c = 16.560 Å (Ozawa et al., Journal of Solid State Chemistry 153, 275, 2000; COD 1521710). The relaxed volume is 5.9% smaller. In the measured cell, the relaxed fractional coordinates put every atom within 0.07 Å of its measured place."], "notes_on_the_results": {"notes": ["Relaxed Na₂Ti₂Sb₂O: space group I4/mmm, 7 atoms in the primitive cell, 19.20 Å³ per atom, 4.96 g/cm³", "Neighbours: Na has 1 O at 2.92 Å and 5 Sb (4 at 3.04 and 1 at 3.08 Å). Ti has 2 O at 2.05 Å (180° apart), 4 Sb at 2.87 Å and 4 Ti at 2.90 Å. Sb has 4 Ti at 2.87 Å and 5 Na (4 at 3.04 and 1 at 3.08 Å). O has 4 Ti at 2.05 Å and 2 Na at 2.92 Å [OTi₄ square]. The shortest Na–Ti distance is 3.57 Å and Na–Na 3.62 Å.", "Formation energy: −1.086 eV per atom, from bcc Na (space group Im-3m), ω-Ti (space group P6/mmm; revPBE+D3 puts this form 19 meV per atom lower than hcp Ti), rhombohedral Sb (space group R-3m) and O₂ molecules.", "Magnetism: antiferromagnetic, with no net moment. Spins are opposed in half of the Ti–Ti pairs at 2.90 Å and in half at 4.10 Å. The spins form (101) layers 2.0 Å apart, two up and two down. The pairs that O bridges at over 140° are Ti–O–Ti at 4.10 Å (180°), half opposed. The moments within atomic spheres, whose radii are about 0.4 of each atom's shortest bond and so grow with it, are Ti ±0.28 and ±0.23 μB. A first search missed these moments, which only some starts reach. DFT often gives such a metal moments that the real one lacks, so these may not be real.", "This is the lowest state found from nine collinear starts. On the structure relaxed from parallel spins, rougher runs with fewer k-points give the states these energies in meV per Ti, by the share of Ti–Ti pairs that are opposed: this order (half at 2.89 Å and half at 4.09 Å), −3.3; parallel (0.1 μB on Ti), 0; no moments, +1.2. With each relaxed and with the full k-points, this state lies 6.5 meV per Ti below parallel spins.", "This order strains the crystal by up to 1.0% and shifts atoms by up to 0.02 Å, which is averaged out in the structure above. Before that averaging, half of Ti has 2 O at 2.03 Å and half has 2 O at 2.07 Å.", "Band gap (revPBE+D3): none, as the valence and conduction bands overlap, by at least 0.29 eV. The density of states at the Fermi level, averaged over about 0.1 eV, is 0.21 per eV per atom."]}, "run_times": {"this_calculation": ["revPBE+D3 single point, 14 runs: from 4 s (7 atoms, 243 k-points, light settings) to 34 s (14 atoms, 144 k-points, spin-polarised, light settings) on 4 vCPUs, summing to 2.6 min.", "revPBE+D3 single point, 3 runs (spin-polarised, light settings): from 8 s to 19 s (both of those: 14 atoms, 144 k-points) on 16 vCPUs, summing to 46 s.", "revPBE+D3 relaxation (7 atoms, 243 k-points, spin-polarised, 6 steps): 25 s on 4 vCPUs (Intel Xeon).", "revPBE+D3 relaxation, 3 runs (14 atoms, spin-polarised): from 27 s (160 k-points, 4 steps) to 68 s (400 k-points, 4 steps) on 16 vCPUs (AMD EPYC), summing to 2.3 min.", "revPBE+D3 single point with band energies, 3 runs (14 atoms, 400 k-points, spin-polarised): from 25 s (bands at 15 k-points) to 54 s (bands at 239 k-points) on 16 vCPUs, summing to 1.8 min.", "s-dftd3, D3 dispersion energies at several volumes (7 atoms): 1 s on 4 vCPUs (Intel Xeon).", "Together these used 89 vCPU-minutes."]}}